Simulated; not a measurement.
{"formula": "Ti3V2Ga3", "space_group": "Immm", "property": "magnetocrystalline anisotropy and orbital moments", "method": {"name": "r²SCAN with spin–orbit coupling, in the projected form, by second variation, summed by tetrahedra", "program": "dft", "known_error": "On 20 ferromagnetic metals in our tests, given their measured structures and orders, it had the measured easy direction for 16 and the anisotropy constant within a factor of two for 10, but another order can reverse its sign. r²SCAN has no unique form for spins that can tilt. On 60 random magnets with small cells, in the DFT code but with smearing, older PAW data and coarser k-meshes, the spin–orbit part in its multicollinear form, which we trust less, differed from the projected form's by a median of 21%, and had the other sign for 6. In the projected form, second variation came within 10% of self-consistent runs for 56 of the 58 of those that had both."}, "notes": ["In the calculated order, spins are opposed in all of the V–V pairs at 2.69 Å and in none at 3.24 Å. The real crystal's pattern can be another.", "The anisotropy is for 0 K, and includes the dipolar energy. We haven't tested the orbital moments against measurements.", "An element's sites are numbered as they come in the structure.", "The remaining notes are on the crystal's structure and ground state.", "r²SCAN can give a metal moments that are too large, or that the real one lacks, and can choose the wrong order."], "values": {"anisotropy_constant_MJ_per_m3": 0.059, "anisotropy_energy_meV_per_magnetic_atom": 0.022, "easy_axis": "c", "hard_axis": "b", "direction_is_clear_of_the_k_point_error": true, "orbital_moments_μB": {"spins along c": {"Ti1": -0.014, "Ti2": 0.002, "V": -0.017}, "spins along a": {"Ti1": -0.011, "Ti2": 0.0, "V": -0.018}}}, "structure": {"cell": {"a": 3.241, "b": 4.274, "c": 17.581}, "sites": [["Ti", "2a", 0, 0, 0], ["Ti", "4j", 0.5, 0, 0.3765], ["V", "4i", 0, 0, 0.257], ["Ga", "2c", 0.5, 0.5, 0], ["Ga", "4j", 0.5, 0, 0.1405]], "relaxed_in": "r²SCAN", "starting_structure": "a calculated one from the Alexandria database"}, "ground_state": {"method": "r²SCAN", "program": "dft", "energy_above_hull_meV_per_atom": 62, "magnetic_order": "antiferromagnetic", "kind_of_order_is_decided_in_this_method": false}, "notes_on_the_results": {"notes": ["Spin–orbit coupling is added to the collinear state by second variation. In r²SCAN the spin moments within atomic spheres are Ti1 ±0.48, V ±1.21 μB. The magnetic atoms are taken to be those of V.", "The easiest direction is c. Spins along a cost 0.0223 meV per magnetic atom more, and along b, the hardest, 0.0249. The barrier between the first two is K = 0.059 MJ/m³, to within about 0.002 from the k-points and how they are summed.", "In meV per magnetic atom, the energy along a less that along c is made of +0.0221 from spin–orbit coupling in second variation with smearing, −0.0017 from removing the smearing and +0.0018 from the dipolar fields between the atoms (without a sample's shape). Half the change in each element's spin–orbit energy is Ti −0.0021, V +0.0129, Ga +0.0114. That splits what two elements cause together equally between them, and would add up to the first part if second order were exact.", "Orbital moments are means over a site's atoms, projected on orthogonalised (Löwdin) atomic orbitals, in second variation, and positive where parallel to the atom's spin.", "The dipolar part is summed over the spin density of the run without spin–orbit coupling. It leaves out each atom's field on itself, taking an atom to be all the points that lie nearest to it. With touching spheres as the atoms, it would be +0.0024 meV per magnetic atom, in place of +0.0018.", "In its projected form, r²SCAN sees the spin density only along the direction that is being tested, so a tilt of the spins away from that direction has no exchange field.", "The finest k-mesh has 1,600 points. The directions' energies are summed on it by tetrahedra, which have no smearing but converge more slowly with the k-mesh. The density, the spin and orbital moments and the elements' shares have a Gaussian smearing of 0.1 eV. The PAW data and the cutoff, of 429 eV, are the defaults of the DFT code.", "The remaining notes are on the crystal's structure and ground state.", "The crystal lies 62 meV per atom above another structure of this formula, one built by analogy with a form of Ti₃V₂Si₃, in space group P6_3/mcm."]}, "run_times": {"this_property": ["r²SCAN single point (16 atoms, 200 k-points, spin-polarised): 14 s on 8 vCPUs (Intel Xeon).", "NumPy and SciPy, dipolar sum over the spin density: 6 s on 8 vCPUs (Intel Xeon).", "r²SCAN single point with force-theorem magnetic anisotropy, continued from the converged state (16 atoms, 200 k-points, 1,600-point k-mesh for the non-self-consistent bands, spin-polarised): 5.3 min on 8 vCPUs (Intel Xeon).", "Together these used 45 vCPU-minutes."]}}